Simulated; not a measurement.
{"formula": "SrRhAl4Si2", "space_group": "P4/mmm", "property": "relaxed structure and formation energy", "method": {"name": "r²SCAN", "program": "dft", "known_error": "On alloys and other crystals with few anions or none in our tests, it missed measured formation enthalpies by 0.05 eV per atom and volumes by 1.5% on average. Its competing phases and elements may have used one too. Put on one zero, their energies agreed within 0.13 meV per atom in nine of ten, but about one magnetic run in fifty ended in another state."}, "notes": ["A learned potential took the relaxation's first steps, and DFT finished it. No distortion of lower symmetry was looked for, except any that an order of spins or orbitals brings, so the crystal may be unstable against one.", "The hull is built from a list of measured and predicted phases of these elements, in the same method. Most of those were relaxed by a learned potential and then loosely by DFT, which in a few left the potential's cell as it was.", "In our tests the cohesive energies of 22 transition metals missed by 0.4 eV per atom on average, and a compound carries its elements' errors in proportion.", "The states at the Fermi level are averaged over about 0.1 eV.", "The formation energy is relative to fcc Sr (ferromagnetic in r²SCAN, unlike the real metal; the moments lower that metal by about 8 meV per Sr atom), fcc Rh, fcc Al and diamond Si.", "Our list of phases has no other structure of this formula, so none was compared."], "structure": {"cell": {"a": 4.199, "c": 8.328}, "sites": [["Sr", "1a", 0, 0, 0], ["Rh", "1b", 0, 0, 0.5], ["Al", "4i", 0, 0.5, 0.334], ["Si", "2h", 0.5, 0.5, 0.1442]], "relaxed_in": "r²SCAN", "before_relaxation": {"source": "a calculated one, made by putting other elements into a structure from the Materials Project or the Crystallography Open Database and relaxing it with the learned potential PET-OMat", "space_group": "P4/mmm", "cell": {"a": 4.233, "c": 8.373}, "sites": [["Sr", "1a", 0, 0, 0], ["Rh", "1b", 0, 0, 0.5], ["Al", "4i", 0, 0.5, 0.3347], ["Si", "2h", 0.5, 0.5, 0.1447]]}}, "values": {"formation_energy_eV_per_atom": -0.579, "energy_above_hull_meV_per_atom": 0, "cohesive_energy_eV_per_atom": 4.45, "band_gap_eV": 0.0, "states_at_fermi_level_per_eV_per_atom": 0.2, "unenhanced_sommerfeld_coefficient_mJ_per_K2_per_mol_of_atoms": 0.46, "density_g_per_cm3": 4.01, "volume_Å3_per_atom": 18.36, "magnetic_order": "none", "dimensions_of_bonding": 3, "is_polar": false, "nearest_neighbours_Å": {"Si–Si": 2.4, "Rh–Al": 2.51, "Sr–Si": 3.2}, "neighbours": {"Sr": "8 Si at 3.20 Å and 8 Al at 3.49 Å", "Rh": "8 Al at 2.51 Å [cube]", "Al": "2 Rh at 2.51 Å, 2 Si at 2.63 Å, 5 Al (1 at 2.76 and 4 at 2.97 Å) and 2 Sr at 3.49 Å", "Si": "1 Si at 2.40 Å, 4 Al at 2.63 Å and 4 Sr at 3.20 Å"}, "lowest_mixture_of_other_formulas": [{"formula": "SrAl2Si2", "space_group": "P-3m1", "share_of_atoms": 0.469, "formation_energy_eV_per_atom": -0.357, "structure_is_from": "the Materials Project"}, {"formula": "Rh2Al5", "space_group": "P6_3/mmc", "share_of_atoms": 0.438, "formation_energy_eV_per_atom": -0.797, "structure_is_from": "the Materials Project"}, {"formula": "SrSi2", "space_group": "P4_132", "share_of_atoms": 0.094, "formation_energy_eV_per_atom": -0.424, "structure_is_from": "the Materials Project"}], "energy_above_that_mixture_meV_per_atom": -23}, "notes_on_the_results": {"notes": ["The relaxed crystal is itself among the listed phases, one from our own calculations.", "No moments survive from a start with parallel spins."]}, "run_times": {"relaxation_and_ground_state": ["r²SCAN single point, 4 runs (8 atoms): from 8 s (64 k-points, spin-polarised) to 11 s (576 k-points) on 4 vCPUs (AMD EPYC), summing to 37 s.", "r²SCAN relaxation (8 atoms, 294 k-points, 6 steps): 14 s on 4 vCPUs (AMD EPYC).", "r²SCAN single point with band energies (8 atoms, 294 k-points, bands at 160 k-points): 13 s on 4 vCPUs (AMD EPYC).", "Together these used 4.3 vCPU-minutes."]}}